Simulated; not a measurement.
{"formula": "Mg2Ga5", "space_group": "I4/mmm", "property": "Seebeck coefficient against doping and temperature", "of": {"carriers": "electrons"}, "method": {"name": "Boltzmann equation at a constant relaxation time, on HSE06's bands with spin–orbit coupling, as our own script fitted them to its levels and r²SCAN's", "program": "The DFT code and BoltzTraP2 26.3.1", "known_error": "In our tests on five undoped semimetals at 300 K, it had the wrong sign in two, and missed the measured coefficients by 8 to 79 μV/K, while it gave another, Fe₂VAl, a false gap of about 1 eV. In later tests with the DFT code on ScAs and WSi₂, whose bands overlap by over 1 eV, it had the right signs, and missed their small coefficients by up to 7 μV/K. Our only test on a doped crystal whose bands overlap by over 0.1 eV in r²SCAN was Cu₃SbSe₄, which is really a semiconductor, and there it missed measured coefficients by up to 370 μV/K."}, "notes": ["Each mass is that of one parabolic band with as many electrons and the same conductivity or Seebeck coefficient. Those are of the electrons alone, and count the undoped crystal's own among them.", "The values without an axis are for grains of all orientations side by side.", "While one sign of carrier conducts, the coefficient depends on how the relaxation time changes with energy, and not on its length. The second set of values has scattering in proportion to the density of states, which in doped crystals missed measurements by more, nearly always falling short, and sometimes had the wrong sign. Among undoped semimetals it had the measured sign in CoSi, NbP, NbAs, TaAs and ScAs, but on r²SCAN's bands not in Fe₂VAl.", "Doping only moves the Fermi level in the static crystal's bands, which is crude at 10²¹ per cm³. Phonon drag and polarons are left out, and whether the crystal can be so doped or so heated isn't calculated."], "caution": "Some of these results are doubtful; see the notes after them.", "values": {"seebeck_coefficient_microvolt_per_K": null}, "structure": {"cell": {"a": 8.568, "c": 7.067}, "sites": [["Mg", "8h", 0.2008, 0.2008, 0], ["Ga", "4e", 0, 0, 0.2055], ["Ga", "16n", 0, 0.2985, 0.3181]], "relaxed_in": "r²SCAN", "starting_structure": "a calculated one from the Materials Project"}, "ground_state": {"method": "r²SCAN", "program": "dft", "energy_above_hull_meV_per_atom": 0, "magnetic_order": "none"}, "notes_on_the_results": {"notes": ["The interpolation misses further points by about 22 meV, which is more than our check allows. So the figures are only a guide, and aren't counted as this crystal's values.", "The bands are r²SCAN's, corrected by a fit to HSE06's own levels at 48 k-points. Near the edges the fit misses a point that is left out of it by about 13 meV, on average.", "The bands have an overlap of 1.60 eV, against an overlap of 1.45 eV in r²SCAN with spin–orbit coupling. A narrow gap or an overlap can change much with the method, and these results with it.", "Within 0.3 eV of their bottom, the conduction bands have minima at the zone-boundary point k = (1, 0, 0) (one valley), at the zone-boundary point k = (1, 0, 0) (one valley, 0.06 eV higher), at a point near k = (0.28, 0, 0.5) (8 valleys, 0.09 eV higher), at a point near k = (0.28, 0.06, 0.42) (16 valleys, 0.10 eV higher) and further off at other points. Here k is in the reciprocal axes of the conventional cell. Valleys with a barrier of under 15 meV between them count as one.", "BoltzTraP2 interpolated the bands from 645 k-points that symmetry leaves distinct, and misses further points in and around the overlap by about 22 meV.", "If the real crystal has a gap, even HSE06 may leave it too narrow or closed, since the structure was relaxed without one, which can move the bonds that set it.", "The undoped crystal's own electrons and holes change the coefficient by 10 μV/K or more up to 10²¹ per cm³ at 300 K, up to 10²¹ at 600 K and up to 10²¹ at 900 K, and the second set's often at heavier doping and lower temperature too. Those values, of which some even have their sign reversed, hang on the overlap, and on giving electrons and holes the same relaxation time.", "The undoped values hang on the overlap, and the coefficient above all on the assumption that electrons and holes have the same relaxation time.", "The highest power factor is sought among the dopings of 10¹⁷ to 10²¹ per cm³ that give the coefficient the carriers' own sign, and leave the Fermi level within 0.5 eV of the overlap. At 300, 600 and 900 K it is still rising at one of those limits. At 300, 600 and 900 K its coefficient is under 100 μV/K in size, so the carriers' own conduction of heat would leave a poor thermoelectric."]}, "run_times": {"this_property": ["r²SCAN+SOC single point with band energies, 13 runs (14 atoms, 192 k-points): from 17 s (bands at 4 k-points) to 63 s (bands at 86 k-points) on 16 vCPUs (AMD EPYC), summing to 8.4 min.", "Gaussian-process model of a hybrid's correction to the bands, 4 runs: 1 s each on 4 vCPUs (Intel Xeon), summing to 4 s.", "HSE06+SOC single point with band energies, 6 runs (14 atoms, 3×3×3 k-mesh, light settings): from 4.0 min (bands at 6 k-points) to 11 min (bands at 9 k-points) on 32 vCPUs (AMD EPYC), summing to 37 min.", "BoltzTraP2, band interpolation and Boltzmann transport (14 atoms, 18 bands, 645 irreducible k-points): 13 s on 4 vCPUs (Intel Xeon).", "BoltzTraP2, band interpolation and search for valleys (14 atoms, 18 bands, 645 irreducible k-points): 9 s on 4 vCPUs (Intel Xeon).", "Together these used 22 vCPU-hours."]}}